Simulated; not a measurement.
{"formula": "Sr2Au4InAl3", "space_group": "P-4m2", "property": "electric field gradients and quadrupole couplings", "method": {"name": "r²SCAN", "program": "dft", "known_error": "These runs use's own PAW data, which differ from the ground state's."}, "notes": ["The gradients are for atoms at rest. Vzz is the tensor's principal value of largest size. A coupling is the size of eQVzz/h, for the isotope's tabulated quadrupole moment Q (Stone, IAEA, INDC(NDS)-0833, 2021). A site's number counts its element's sites in the structure's order.", "Spin–orbit coupling is left out, which can move the gradients at and beside Au and In. In our tests it moved some heavy elements' by next to nothing, and Bi's in Bi₂Se₃ by over half.", "At Sr, In, Al1 and Al2, a coarser mesh of k-points may change the gradient by up to a quarter, or by 0.04 × 10²¹ V/m² where it is small."], "structure": {"cell": {"a": 4.532, "c": 10.764}, "sites": [["Sr", "2g", 0, 0.5, 0.2442], ["Au", "1a", 0, 0, 0], ["Au", "1b", 0.5, 0.5, 0], ["Au", "2g", 0, 0.5, 0.645], ["In", "1c", 0.5, 0.5, 0.5], ["Al", "1d", 0, 0, 0.5], ["Al", "2g", 0, 0.5, 0.8818]], "relaxed_in": "r²SCAN", "starting_structure": "a calculated one from the Alexandria database"}, "values": {"sites": {"Sr": {"Vzz_1e21_V_per_m2": 2.16, "asymmetry": 0.15, "isotope": "87Sr", "quadrupole_coupling_size_MHz": 16.0, "highest_NQR_line_MHz": 2.66}, "Au1": {"Vzz_1e21_V_per_m2": 6.29, "asymmetry": 0.0, "Vzz_axis": "along c", "isotope": "197Au", "quadrupole_coupling_size_MHz": 83.2, "highest_NQR_line_MHz": 41.6}, "Au2": {"Vzz_1e21_V_per_m2": 5.8, "asymmetry": 0.0, "Vzz_axis": "along c", "isotope": "197Au", "quadrupole_coupling_size_MHz": 76.8, "highest_NQR_line_MHz": 38.4}, "Au3": {"Vzz_1e21_V_per_m2": -3.02, "asymmetry": 0.31, "Vzz_axis": "along c (towards a neighbouring Al)", "isotope": "197Au", "quadrupole_coupling_size_MHz": 39.9, "highest_NQR_line_MHz": 20.3}, "In": {"Vzz_1e21_V_per_m2": -3.27, "asymmetry": 0.0, "isotope": "115In", "quadrupole_coupling_size_MHz": 61.0, "highest_NQR_line_MHz": 10.2}, "Al1": {"Vzz_1e21_V_per_m2": -0.87, "asymmetry": 0.0, "isotope": "27Al", "quadrupole_coupling_size_MHz": 3.09, "highest_NQR_line_MHz": 0.926}, "Al2": {"Vzz_1e21_V_per_m2": -0.54, "asymmetry": 0.0, "isotope": "27Al", "quadrupole_coupling_size_MHz": 1.91, "highest_NQR_line_MHz": 0.572}}}, "ground_state": {"method": "r²SCAN", "program": "dft", "energy_above_hull_meV_per_atom": 21, "magnetic_order": "none"}, "notes_on_the_results": {"notes": ["By Löwdin's projections in the DFT code, Au1's d orbitals hold 9.61 electrons, and dxy + dx²−y² − (dxz + dyz)/2 − dz² is −0.01, with z along the axis of Vzz; Au2's d orbitals hold 9.61 electrons, and dxy + dx²−y² − (dxz + dyz)/2 − dz² is −0.01, with z along the axis of Vzz; Au3's d orbitals hold 9.59 electrons, and dxy + dx²−y² − (dxz + dyz)/2 − dz² is +0.01, with z along the axis of Vzz. These counts move charge from anions to cations, so they compare only between sites with like neighbours, and to about 0.03 electron. A positive imbalance makes Vzz more positive, but uneven p orbitals, which aren't counted, often outweigh it.", "The gradient at Au1, Au2 and Au3 is less sure than the known error says. Those of linear gold(I) were 11 to 38% too small, and those of square-planar gold(III) up to 1.9 mm/s off, most of all where the measured one is near zero."]}, "run_times": {"this_property": ["r²SCAN single point with electric field gradients (10 atoms, 1,800 k-points): 2.3 min on 4 vCPUs (Intel Xeon).", "r²SCAN single point with electric field gradients on a coarser k-mesh as a check (10 atoms, 784 k-points): 67 s on 4 vCPUs (Intel Xeon).", "r²SCAN single point (10 atoms, 384 k-points): 21 s on 4 vCPUs (AMD EPYC).", "Together these used 15 vCPU-minutes."]}}